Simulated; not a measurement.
{"formula": "AgCu2TaSe4", "space_group": "P-42m", "property": "point defect", "of": {"defect": "Ti on Ta's site"}, "method": {"name": "r²SCAN+rVV10 supercell at one k-point, searched from several starting structures in PBEsol, corrected for its size, and set against HSE06's band edges", "program": "VASP 6.6.1, with our DFT code for the band edges and the permittivity, and pydefect 0.10.1 for the correction", "known_error": "Twenty-four acceptors' levels were 0.26 eV from measured ones on average, and mostly too deep; formation energies were 0.5 eV off for Schottky and Frenkel pairs, nearly all in halides, and a like calculation of neutral oxygen vacancies was 0.8 eV off."}, "notes": ["Charges from +1 to −1 were calculated, in a supercell of 48 atoms whose images lie 10.0 Å apart. There, at one mean-value k-point, away from Γ, VASP relaxed nine defect structures with PBEsol, and then, with r²SCAN+rVV10, the best at each charge that the defect held. A relaxation stops, often at its first step in the second functional, once it is predicted to gain under 4 meV more in the first or 8 meV in the second, and that gain is counted. One that runs out of steps may have up to 50 meV left. The size correction (after Kumagai and Oba) uses a static permittivity of 6.1 to 6.7 by axis.", "Where Ti has a partly filled d or f shell, its levels are less sure, since r²SCAN misplaces such a shell.", "The remaining notes are on the crystal's structure and ground state.", "r²SCAN+rVV10 puts Cu's and Ag's filled d levels too high, so such a compound's gap is typically 0.6 to 1.1 eV too narrow, and can close."], "caution": "Some of these results are doubtful; see the notes after them.", "values": {"host_band_gap_eV": 2.31, "stable_charges": [0, -1], "transition_levels": [{"charges": "0/-1", "above_valence_band_eV": 0.25, "below_conduction_band_eV": 2.06, "kind": "probably a shallow acceptor"}], "formation_energy_with_fermi_level_at_valence_band_top_eV": {"0": 0.98, "-1": 1.24}, "formation_energy_with_fermi_level_in_mid_gap_eV": 0.08, "growth_for_these_energies": {"favours_the_defect": "most", "chemical_potentials_from_elements_at_0_K_eV": {"Ti": -3.81, "Ta": -2.92}, "in_equilibrium_with": ["solid Ag₂Se from the Materials Project", "solid CuTaSe₃ (structure by analogy)", "solid Cu₃TaSe₄ from the Materials Project", "solid AgSe₂ (structure by analogy)", "solid TiSe₂ from the Materials Project"]}, "unpaired_electrons": {"0": 1, "-1": 0}}, "structure": {"cell": {"a": 5.651, "c": 6.056}, "sites": [["Ag", "1a", 0, 0, 0], ["Cu", "2f", 0.5, 0, 0.5], ["Ta", "1c", 0, 0, 0.5], ["Se", "4n", 0.2555, 0.2555, 0.2748]], "relaxed_in": "r²SCAN+rVV10", "starting_structure": "a calculated one, made by putting other elements into a structure from the Materials Project or the Crystallography Open Database and relaxing it with the learned potential PET-OMat"}, "ground_state": {"method": "r²SCAN+rVV10", "program": "our DFT code", "energy_above_hull_meV_per_atom": 0, "magnetic_order": "none"}, "notes_on_the_results": {"notes": ["Aligned by the mean electrostatic potential, HSE06's valence-band top lies 0.43 eV below r²SCAN+rVV10's, and its conduction-band bottom 0.21 eV above r²SCAN+rVV10's, whose gap is 1.68 eV with the supercell's settings. These values leave out spin–orbit coupling, which narrows the ground state's gap by 0.03 eV. Unless it is said below, a deep level stays put while those edges move, so its depth changes by that edge's shift.", "At a charge of 0 the hole has a wide orbital made of the band's own states, so that hole's energy is counted from the valence-band top, and moves with it from r²SCAN to HSE06.", "At a charge of −1, it has 4 Se at 2.44 Å and 4 Cu at 2.81 Å, where Ta had 4 Se at 2.46 Å and 4 Cu at 2.83 Å. At a charge of 0, with one unpaired electron, it has 4 Se at 2.43 Å and 4 Cu at 2.81 Å, where Ta had 4 Se at 2.46 Å and 4 Cu at 2.83 Å.", "The following capture's numbers are only for information, and aren't settled, since a carrier has a wide orbital, which so small a cell confines. At a charge of 0 the defect can capture an electron from the conduction-band bottom, which frees 2.06 eV. The atoms then move, by 0.5 amu^½ Å in mass-weighted distance, and give 0.02 eV to phonons, so the emission peaks at 2.04 eV. They relax too little within the cell for the phonons' energy to be told from noise, but by a classical estimate the band is 0.08 eV wide at half its height at 300 K. As it came, that energy is 23 meV, for a Huang–Rhys factor of 1.0, which is only for information. The two states' parabolas cross 45.0 eV up, which is the classical barrier to capture without light. Any error in HSE06's gap passes into these energies.", "With the Fermi level at the valence-band top, the formation energy is 1.17 eV at a charge of +1. By these runs that charge is never stable, and in a larger cell the defect may not keep it.", "With the Fermi level less than 1.07 eV below the conduction-band bottom its energy is below zero, so it would form until it had pushed the Fermi level back.", "The level (0/−1) is probably shallow, since nearly all of its depth is the correction for the cell's size. Only the nearest neighbours are listed, so longer bonds may be left out."]}, "run_times": {"this_property": ["Our DFT code, r²SCAN single point, 2 runs (8 atoms): 6 s (48 k-points) and 15 s (192 k-points) on 4 vCPUs (AMD EPYC).", "Our DFT code, r²SCAN single point with band energies, 2 runs (8 atoms, 48 k-points): 6 s (bands at 13 k-points) and 16 s (bands at 41 k-points) on 4 vCPUs (AMD EPYC).", "Our DFT code, HSE06 single point with band energies (8 atoms, 54 k-points, bands at 8 k-points): 92 s on 16 vCPUs (Intel Xeon).", "Our DFT code, r²SCAN single point with band energies (8 atoms, 5×5×5 k-mesh, bands at 4 k-points): 7 s on 4 vCPUs (AMD EPYC).", "Our DFT code, r²SCAN DFPT Γ-point phonons, permittivity and Born charges with their ground state (8 atoms, 5×5×5 k-mesh, further k-points of its own for the field's response): 52 s on 16 vCPUs (Intel Xeon).", "pydefect, finite-size charge corrections, 13 runs: 2 s each on 4 vCPUs (AMD EPYC), summing to 26 s.", "Its runs, timed or not, include those on the perfect crystal, and any on an element, but not those behind its hull of competing phases."]}}